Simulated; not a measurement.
{"formula": "La2GaN3", "space_group": "C2/c", "property": "point defect", "of": {"defect": "La vacancy", "site": ["La", "8f", 0.2395, 0.2068, 0.8491]}, "method": {"name": "r²SCAN supercell at one k-point, searched from several starting structures in PBEsol, corrected for its size, and set against HSE06's band edges", "program": "VASP 6.6.1, with our DFT code for the band edges and the permittivity, and pydefect 0.10.1 for the correction"}, "notes": ["The remaining notes are on the crystal's structure and ground state.", "The gap in r²SCAN is typically 20 to 30% too narrow, by our tests."], "caution": "Some of these results are doubtful; see the notes after them.", "structure": {"cell": {"a": 5.714, "b": 10.932, "c": 11.993, "beta": 93.48}, "sites": [["La", "8f", 0.2391, 0.1053, 0.4252], ["La", "8f", 0.2395, 0.2068, 0.8491], ["Ga", "8f", 0.2308, 0.4985, 0.3372], ["N", "4e", 0, 0.5982, 0.25], ["N", "4e", 0, 0.9926, 0.25], ["N", "8f", 0.1741, 0.3229, 0.3703], ["N", "8f", 0.2176, 0.1005, 0.0286]], "relaxed_in": "r²SCAN", "starting_structure": "a calculated one from the Materials Project"}, "values": {"host_band_gap_eV": 2.63, "stable_charges": null, "transition_levels": [{"charges": "0/-1", "above_valence_band_eV": null, "below_conduction_band_eV": null}, {"charges": "-1/-3", "above_valence_band_eV": null, "below_conduction_band_eV": null}], "formation_energy_with_fermi_level_at_valence_band_top_eV": {"0": 4.89, "-1": null, "-3": 7.73}, "formation_energy_with_fermi_level_in_mid_gap_eV": 3.79, "growth_for_these_energies": {"chemical_potentials_from_elements_at_0_K_eV": {"La": -2.08}, "in_equilibrium_with": ["solid LaN from our own calculations", "solid LaGaN (structure by analogy)"]}, "unpaired_electrons": {"0": 1, "-1": 0, "-3": 0}}, "ground_state": {"method": "r²SCAN", "program": "our DFT code", "energy_above_hull_meV_per_atom": 0, "magnetic_order": "none"}, "notes_on_the_results": {"notes": ["Charges from +3 to −3 were calculated, in a supercell of 72 atoms whose images lie 10.2 Å apart. There, at one mean-value k-point, away from Γ, VASP relaxed 60 defect structures with PBEsol, and then, with r²SCAN, the best at each charge that the defect held. A relaxation stops, often at its first step in the second functional, once it is predicted to gain under 4 meV more in the first or 8 meV in the second, and that gain is counted. One that runs out of steps may have up to 50 meV left. The size correction (after Kumagai and Oba) uses a static permittivity of 35 to 42 by axis. Of two sites it is on the one that is lowest at a charge of −3, by 0.01 eV in PBEsol. Its other charges were started only there, and on another site its levels may differ.", "Aligned by the mean electrostatic potential, HSE06's valence-band top lies 0.45 eV below r²SCAN's, and its conduction-band bottom 0.09 eV above r²SCAN's, whose gap is 2.08 eV with the supercell's settings. Unless it is said below, a deep level stays put while those edges move, so its depth changes by that edge's shift.", "At a charge of −3, its 6 nearest N (at first 2.46 to 2.80 Å away) move by 0.1 to 0.4 Å outwards. At a charge of 0, with one unpaired electron and 72% of the atoms' spin on two N, one N atom nearby moves 2.3 Å, and then has 1 N at 1.34 Å.", "By these energies the crystal can't form from N₂ at 1000 K and 1 bar (−1.03 eV for N), so the growth that needs the least of that gas is taken, whether or not it is the best.", "The following capture's numbers are only for information, and aren't settled, since one of its two states is never stable. At a charge of −2 the defect can capture an electron from the conduction-band bottom, which frees 2.13 eV. The atoms then move, by 1.8 amu^½ Å in mass-weighted distance, and give 0.48 eV to phonons, so the emission peaks at 1.65 eV. Of that relaxation, 0.19 eV is the correction for the cell's size, mostly for the ions' polarisation beyond it. The motion and its forces are only those within the cell. By the forces that set off that motion, the phonons' mean energy is 49 meV, and so the Huang–Rhys factor is 9.9. That makes the band 0.36 eV wide at half its height in the cold, and 0.42 eV at 300 K. The two states' parabolas cross 1.4 eV up, which is the classical barrier to capture without light. Any error in HSE06's gap passes into these energies. This capture is at the level (−2/−3), 0.50 eV above the valence-band top and 2.13 eV below the conduction-band bottom. That isn't among the levels above, since the state at a charge of −2 misses being stable by 0.45 eV where it comes nearest. In that state the hole traps itself. It is shared by two N, which close from 2.98 to 2.78 Å and hold 38% and 16% of its orbital.", "At a charge of −1 or above, the vacancy's holes can bond the anions around it in many ways. So further starting structures brought those anions together, or moved one towards the empty site. The most promising new structures, if any, were also relaxed in r²SCAN, and count where it finds them clearly lower. A still lower one isn't ruled out. Much of the conduction-band bottom lies on La, whose 4f levels r²SCAN misplaces, so the defect's levels are less sure than usual. At a charge of +1, r²SCAN's own state would be stable. It is left out, since this method can't put a further hole's energy on the same footing as the trapped first one's, so the defect may well turn positive.", "These further numbers aren't settled. States at a charge of +3 and +2 aren't counted, since this method can't put a further, loosely held hole on the same footing as the trapped first one. If they are counted, then by r²SCAN's own states, at +3, +2, +1, 0, −1, −2 and −3, without the trapped one, (+3/+2) lies 0.78 eV above the valence-band top, and (+2/−3) lies 1.00 eV above the valence-band top.", "The closed shell at a charge of −1 came out unstable beside a stable open one, from whose structure it wasn't started. So a lower form or spin of it may have been missed, and its energy and levels aren't settled. With the Fermi level at the valence-band top, Ga on La's site and a distant vacancy of Ga together cost 2.2 eV less, so there this vacancy may turn into such a pair.", "These numbers aren't settled, and are only for information. The charges that came out stable are 0 and −3. With the Fermi level at the valence-band top, the formation energy came out at 6.42 eV at a charge of −1. Counted from the valence-band top, the runs put the level (0/−3) at 0.95 eV.", "With the Fermi level at the valence-band top, the formation energy is 7.24 eV at a charge of −2. By these runs that charge is never stable.", "With the Fermi level less than 0.05 eV below the conduction-band bottom its energy is below zero, so it would form until it had pushed the Fermi level back.", "Its structure at a charge of −1 isn't described here, and may differ by bonds that are broken or made. Only the nearest neighbours are listed, so longer bonds may be left out. HSE06 often makes so wide a gap too narrow, by a few tenths of an eV or, in the widest, by over 2 eV, so levels may lie further from one edge or both than is given, and one just inside the true gap may be missed. The edges' error also passes into the formation energies of charged states, and of those with a shallow or localised carrier."], "on_the_method": {"known_error": "This sort of defect wasn't checked systematically, but donors' levels deeper than 0.1 eV were 0.4 eV from measured ones on average, and anion vacancies' 0.6 eV; formation energies were 0.5 eV off for Schottky and Frenkel pairs, nearly all in halides, and a like calculation of neutral oxygen vacancies was 0.8 eV off."}}, "run_times": {"this_property": ["Our DFT code, r²SCAN single point (24 atoms, 30 k-points): 16 s on 4 vCPUs (AMD EPYC).", "Our DFT code, HSE06 single point with band energies (24 atoms, 30 k-points, bands at 3 k-points): 4.5 min on 16 vCPUs (AMD EPYC).", "Our DFT code, r²SCAN single point with band energies (24 atoms, 75 k-points, bands at 4 k-points): 12 s on 16 vCPUs (AMD EPYC).", "Our DFT code, r²SCAN DFPT Γ-point phonons, permittivity and Born charges with their ground state (24 atoms, 48 k-points, further k-points of its own for the field's response): 1.7 min on 16 vCPUs (AMD EPYC).", "pydefect, finite-size charge corrections, 81 runs: 1 to 7 s each on 4 vCPUs, summing to 3.5 min.", "Its runs, timed or not, include those on the perfect crystal, and any on an element, but not those behind its hull of competing phases."]}}